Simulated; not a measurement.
{"formula": "CaMgGe2O6", "space_group": "C2/c", "property": "lattice thermal conductivity", "of": {"temperature_K": 600}, "method": {"name": "the phonons' Boltzmann equation with three-phonon, four-phonon and isotope scattering, and wave-like tunnelling between branches, on forces from r²SCAN", "program": "The DFT code, phono3py 4.13 and FourPhonon 1.3, with our own scripts for the force constants", "known_error": "In our test of r²SCAN near 300 K on 7 crystals with such strongly damped phonons, it was typically a factor of 1.4 from the measured value, and mostly too low."}, "notes": ["Ca and Mg are ordered here on sites with like surroundings, over which a real sample may mix them at random. The conductivity is the ordered model's. Scattering by disorder is left out, so the disordered alloy's may be several times lower, above all where it mixes unlike masses.", "The conductivity is a mean over directions, for the perfect lattice as it is at 0 K, whether or not that survives to this temperature.", "The force constants were fitted to the forces in 70 randomly displaced supercells, with Born charges found by perturbation theory with r²SCAN.", "The strongest bonds set the cubic forces' share, which says little of a loosely held atom.", "The carriers' medians are weighted by the heat that each mode carries, and that of the free path needn't be the product of the other two. These medians follow whichever modes still carry the heat, so more scattering can raise them.", "Branches are counted from the lowest at each wavevector.", "The phonons' mesh has 350 wavevectors, and a listed mode's share of the heat is that of all its equivalent wavevectors together. The modes nearest Γ also stand for the longer waves that the mesh misses, so their shares, and those of the lowest frequencies, depend on the mesh. The four-phonon rates are sampled at random, so the lifetime and share of a mode that is scattered mostly that way can be far off.", "Tunnelling between branches is in the conductivity, and is left out of the shares of the heat and of the medians.", "Wavevectors q are in the reciprocal axes of the conventional cell.", "The remaining notes are on the crystal's structure and ground state.", "A crystal with this formula and space group has been made, but this one began from another, predicted structure, and needn't have the same arrangement of atoms.", "The gap in r²SCAN is typically 20 to 30% too narrow, by our tests."], "caution": "Some of these results are doubtful; see the notes after them.", "structure": {"cell": {"a": 9.822, "b": 9.624, "c": 5.257, "beta": 99.75}, "sites": [["Ca", "4e", 0, 0.0988, 0.25], ["Mg", "4e", 0, 0.7221, 0.25], ["Ge", "8f", 0.1973, 0.4098, 0.2764], ["O", "8f", 0.1113, 0.2781, 0.1023], ["O", "8f", 0.1238, 0.1036, 0.6614], ["O", "8f", 0.1467, 0.4329, 0.5918]], "relaxed_in": "r²SCAN", "starting_structure": "a calculated one from the Alexandria database"}, "values": {"conductivity_W_per_m_K": 2.3, "conductivity_by_axis_W_per_m_K": {"a": 2.0, "b": 1.8, "c": 2.9}, "principal_conductivities_W_per_m_K": [1.8, 1.8, 3.3], "isotopically_pure_conductivity_W_per_m_K": 2.3, "conductivity_in_100_nm_grains_W_per_m_K": 2.1, "conductivity_by_axis_within_one_100_nm_grain_W_per_m_K": {"a": 1.9, "b": 1.6, "c": 2.6}, "frequency_below_which_heat_is_carried_in_100_nm_grains_cm-1": {"50%": 96, "90%": 372}, "percent_of_heat_by_the_lowest_three_branches_in_100_nm_grains": 45, "lattice_thermal_diffusivity_mm2_per_s": 0.75, "isochoric_heat_capacity_MJ_per_m3_K": 3.09, "heat_carriers": {"median_free_path_nm": 4.1, "median_speed_km_per_s": 3.0, "median_lifetime_ps": 1.5, "percent_of_heat_capacity_that_carries_half_the_heat": 1.3}, "frequency_below_which_heat_is_carried_cm-1": {"50%": 89, "90%": 350}, "percent_of_heat_by_frequency_cm-1": {"0 to 100": 56, "100 to 200": 23, "200 to 300": 9, "300 to 400": 5, "400 to 500": 2, "500 to 600": 1, "over 600": 4}, "percent_of_heat_by_branch": {"1": 14, "2": 20, "3": 12, "4": 17, "5": 3, "6": 3, "7 to 60": 30}, "modes_that_carry_the_most_heat": [{"branch": 4, "at": "q = (0, 0, 1/7)", "equivalent_wavevectors": 2, "frequency_cm-1": 70, "speed_km_per_s": 7.6, "lifetime_ps": 7.8, "percent_of_heat": 6.3}, {"branch": 3, "at": "q = (1/5, 0, 0)", "equivalent_wavevectors": 2, "frequency_cm-1": 47, "speed_km_per_s": 6.8, "lifetime_ps": 5.4, "percent_of_heat": 2.5}, {"branch": 3, "at": "q = (0, 1/5, 0)", "equivalent_wavevectors": 2, "frequency_cm-1": 42, "speed_km_per_s": 5.8, "lifetime_ps": 6.6, "percent_of_heat": 2.3}, {"branch": 4, "at": "q = (1/5, 0, 1/7)", "equivalent_wavevectors": 2, "frequency_cm-1": 95, "speed_km_per_s": 6.9, "lifetime_ps": 4.9, "percent_of_heat": 2.2}, {"branch": 2, "at": "q = (0, 1/5, 0)", "equivalent_wavevectors": 2, "frequency_cm-1": 29, "speed_km_per_s": 4.1, "lifetime_ps": 13, "percent_of_heat": 2.2}, {"branch": 4, "at": "q = (0, 1/5, 1/7)", "equivalent_wavevectors": 4, "frequency_cm-1": 85, "speed_km_per_s": 5.8, "lifetime_ps": 2.9, "percent_of_heat": 2.1}, {"branch": 2, "at": "q = (0, 1/5, 1/7)", "equivalent_wavevectors": 4, "frequency_cm-1": 42, "speed_km_per_s": 3.5, "lifetime_ps": 6.2, "percent_of_heat": 1.6}, {"branch": 3, "at": "q = (1/5, 1/5, 0)", "equivalent_wavevectors": 4, "frequency_cm-1": 62, "speed_km_per_s": 5.7, "lifetime_ps": 2.3, "percent_of_heat": 1.4}], "heat_capacity_weighted_anharmonic_linewidth_percent_of_frequency": 4.9, "cubic_forces_at_classical_thermal_displacements_percent_of_harmonic": 21, "four_phonon_percent_of_heat_carrying_phonons_scattering": 18, "tunnelling_percent_of_conductivity": 33}, "ground_state": {"method": "r²SCAN", "program": "dft", "energy_above_hull_meV_per_atom": 70, "magnetic_order": "none"}, "notes_on_the_results": {"notes": ["The direction of the lowest principal value lies along b.", "The conductivity would be 16% higher without four-phonon scattering, and unchanged in the relaxation-time approximation.", "Our own correction for the longest sound waves, which phono3py's mesh samples poorly, gives 9% of the conductivity.", "The grains' walls are taken to scatter every phonon. The conductivity in grains includes 0.76 W/(m K) of tunnelling, which was calculated again with the walls' scattering added to the modes' widths. The values by axis within one grain include tunnelling.", "Tunnelling isn't calculated again for the mean values without four-phonon scattering and with one isotope of each element, but is held at 0.75 W/(m K).", "By the fitted force constants, the lowest optical mode at Γ is 60 cm⁻¹, with 40% of its kinetic energy on Ge, 37% on Ca and 23% on O; and the lowest mode of the waves that double the cell, at q = (1/2, 1/2, 0), is 71 cm⁻¹, with 52% of its kinetic energy on Ge, 25% on O and 16% on Ca. A mode can be low because its atoms are heavy, so these shares needn't show which atom is held most loosely.", "At 600 K its phonons are strongly damped. Heat then also shifts their frequencies, which is left out, and can change the value by a third or more.", "A separate calculation of its harmonic spectrum, by frozen waves, found no imaginary mode at its own wavevectors.", "The remaining notes are on the crystal's structure and ground state.", "The crystal lies 70 meV per atom above another structure of this formula, one from OQMD in space group C2/c too but with its atoms arranged differently."]}, "run_times": {"this_property": ["Drawing of randomly displaced supercells: 2 s on 4 vCPUs (AMD EPYC).", "r²SCAN single point, 66 runs: from 8 s (80 atoms, 4 k-points) to 23 s (100 atoms, 2×2×2 k-mesh) on 16 vCPUs, summing to 14 min.", "r²SCAN single point, 8 runs (60 atoms): from 12 s (4 k-points) to 22 s (6 k-points) on 4 vCPUs (AMD EPYC), summing to 2.4 min.", "r²SCAN DFPT permittivity and Born charges with their ground state (20 atoms, 40 k-points, further k-points of its own for the field's response): 22 s on 16 vCPUs (AMD EPYC).", "phono3py and FourPhonon, phonon Boltzmann transport with three-phonon scattering and randomly sampled four-phonon processes, after a fit of force constants to given forces (20 atoms, 350 three-phonon q-points): 5.0 min on 16 vCPUs (AMD EPYC).", "Together these used 5.3 vCPU-hours."]}}